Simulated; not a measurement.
{"formula": "Ba2RhIn", "space_group": "Cm", "property": "one free layer's structure and bands, and the energy to peel it off the crystal", "method": {"name": "r²SCAN+rVV10", "program": "dft", "known_error": "Layers with moments or a Hubbard U are all but untested against measurement, and in our tests of r²SCAN+rVV10 on others its exfoliation energies lay within the wide scatter of measurements for three crystals and 35% under the one measurement for a fourth, and of gapless layers only graphene has been compared, whose work function it put 0.3 eV too low."}, "notes": ["Those differ slightly, which adds to the error of any difference between the runs, and can by itself fail a check.", "The layer's values leave out spin–orbit coupling.", "The free layer keeps the order of spins that it has within the crystal, and no other was tried.", "r²SCAN can give a metal moments that the real one lacks, so the layer's may be false, and so may the bands that it has with them.", "The layer was relaxed with about 14 Å of vacuum between its images, keeping its symmetry, and wasn't tested for distortions or unstable vibrations. Its cell is converged to about 0.3% by its stress, with any steps made between relaxations in fixed cells.", "The space group and the ground state are the bulk crystal's, as are the sizes of the errors in the later notes, though their warnings about the method hold for the layer too."], "caution": "Some of these results are doubtful; see the notes after them.", "values": {"exfoliation_energy_meV_per_Å2": 30.7, "exfoliation_energy_meV_per_atom": 143, "layer_band_gap_eV": 0.0, "layer_states_at_fermi_level_per_eV_per_atom": 1.04, "layer_work_function_eV": 2.4, "layer_magnetic_order": "ferromagnetic", "layer_net_moment_μB_per_formula_unit": 0.69, "layer_thickness_between_outermost_nuclei_Å": 4.23, "layer_strain_when_freed_percent": {"least": 0.2, "greatest": 1.2}, "layer_spacing_in_the_crystal_Å": 8.4, "shortest_contact_between_layers_Å": 4.8}, "structure": {"free_layer": {"layer_group_in_its_standard_setting": "cm2m", "cell": {"a": 4.286, "b": 4.907, "gamma": 115.89}, "columns": ["element", "x", "y", "height_Å"], "atoms": [["Ba", 0.9973, 0.9946, -2.113], ["Ba", 0.9973, 0.9946, 2.113], ["Rh", 0.3853, 0.7707, 0.0], ["In", 0.6931, 0.3862, 0.0]], "relaxed_in": "r²SCAN+rVV10"}, "bulk_crystal": {"cell": {"a": 8.81, "b": 4.237, "c": 8.788, "beta": 107.06}, "sites": [["Ba", "2a", 0, 0, 0], ["Ba", "2a", 0.1517, 0, 0.518], ["Rh", "2a", 0.4677, 0, 0.2589], ["In", "2a", 0.7741, 0, 0.2589]], "relaxed_in": "r²SCAN+rVV10", "starting_structure": "a calculated one from the Alexandria database"}}, "ground_state": {"method": "r²SCAN+rVV10", "program": "dft", "energy_above_hull_meV_per_atom": 47, "magnetic_order": "ferromagnetic", "kind_of_order_is_decided_in_this_method": false}, "notes_on_the_results": {"notes": ["The shortest contact between the crystal's layers is Ba–Ba, which may be partly a chemical bond, unlike those in the van der Waals crystals of our tests.", "The remaining notes are on the crystal's structure and ground state.", "The magnetic order is undecided, since no order with opposed spins was tried. DFT often gives a metal weak moments that the real one lacks, so this one's may not be real."]}, "run_times": {"this_property": ["r²SCAN+rVV10 single point, 3 runs (4 atoms, 1,352 k-points, spin-polarised): 88 s to 2.4 min each on 16 vCPUs, summing to 5.4 min.", "r²SCAN+rVV10 single point (4 atoms, 169 k-points, spin-polarised, cell with vacuum): 69 s on 16 vCPUs (Intel Xeon).", "r²SCAN+rVV10 single point (4 atoms, 169 k-points, spin-polarised, cell with vacuum): 3.3 min on 4 vCPUs (AMD EPYC).", "r²SCAN+rVV10 relaxation in a fixed cell, 4 runs (4 atoms, 169 k-points, spin-polarised, cell with vacuum): from 1.9 min to 3.4 min (both of those: 3 steps) on 16 vCPUs (AMD EPYC), summing to 9.7 min.", "r²SCAN+rVV10 single point with band energies (4 atoms, 169 k-points, bands at 146 k-points, spin-polarised, cell with vacuum): 1.9 min on 16 vCPUs (AMD EPYC).", "Together these used 5.0 vCPU-hours."]}}